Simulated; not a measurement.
{"formula": "GaTaO4", "space_group": "C2/m", "property": "band gap", "method": {"name": "HSE06, without phonons or spin–orbit coupling, but for the values that name the coupling", "program": "dft"}, "notes": ["HSE06's band edges were sought on its k-mesh, at points where the ground state's bands lie at or near their edges, and where its own levels pointed to a narrower gap. So a place that symmetry doesn't fix is usually taken from those bands, and is only rough.", "The change that spin–orbit coupling makes to the gap is from HSE06 made self-consistent with it.", "Coordinates of k are in the reciprocal axes of the conventional cell."], "caution": "The crystal's structure or ground state is in some doubt; see the notes after the results.", "values": {"band_gap_eV": 5.42, "gap_type": "indirect", "valence_top_at": "near k = (1.03, 0.16, −0.45)", "conduction_bottom_at": "zone-boundary point k = (0, 0, 0.5)", "least_direct_gap_eV": 5.61, "least_direct_gap_at": "zone-boundary point k = (0, 0, 0.5)", "band_gap_with_spin_orbit_eV": 5.42, "least_direct_gap_with_spin_orbit_eV": 5.61}, "measured": ["Measured on GaTaO4 (P2/c): band gap 4.61 eV (powder, diffuse reflectance)."], "structure": {"cell": {"a": 12.487, "b": 3.753, "c": 6.683, "beta": 106.94}, "sites": [["Ga", "4i", 0.0938, 0, 0.1951], ["Ta", "4i", 0.1911, 0, 0.769], ["O", "4i", 0.0647, 0, 0.8818], ["O", "4i", 0.1259, 0, 0.4925], ["O", "4i", 0.2722, 0, 0.1543], ["O", "4i", 0.3556, 0, 0.7932]], "relaxed_in": "r²SCAN", "starting_structure": "a calculated one from the Alexandria database"}, "ground_state": {"method": "r²SCAN", "program": "dft", "energy_above_hull_meV_per_atom": 58, "band_gap_eV": 4.27, "band_gap_with_spin_orbit_eV": 4.26, "magnetic_order": "none"}, "notes_on_the_results": {"notes": ["The remaining notes are on the crystal's structure and ground state.", "The crystal lies 58 meV per atom above another structure of this formula, one built by analogy with a form of InTaO₄, in space group P2/c."], "on_the_method": {"known_error": "In our tests on 35 oxides of early transition metals to which it gave over 4 eV, HSE06's gap was always wider than the measured one, mostly an edge of absorption, by 1.0 eV on average."}}, "run_times": {"this_property": ["HSE06 single point with band energies, 2 runs (12 atoms): 11 s (30 k-points, bands at 1 k-point) and 14 s (36 k-points, bands at 6 k-points) on 16 vCPUs (AMD EPYC).", "HSE06+SOC single point with band energies (12 atoms, 30 k-points, bands at 1 k-point): 58 s on 16 vCPUs (AMD EPYC).", "Together these used 22 vCPU-minutes."]}}